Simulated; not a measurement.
{"formula": "K2NaFeF6", "space_group": "Fm-3m", "property": "phonon spectrum", "method": {"name": "harmonic phonons by finite displacements in r²SCAN+U", "program": "Our DFT code for the forces and phonopy 4.13 for the interpolation, with our own scripts for the force constants and sums", "known_error": "In our tests of r²SCAN, 11 of 136 crystals with a measured structure had an imaginary mode, and in 7 crystals whose lowest mode was at 20i to 73i cm⁻¹, VASP's lay within 9 cm⁻¹ of it."}, "notes": ["The force constants are from frozen waves at 4 distinct wavevectors, on a superlattice that is at least 11 Å across.", "Its magnetic state has less symmetry than its space group, as has any distortion that comes with it, which can split modes, and where it makes two kinds of one named point, the softer is listed.", "The LO–TO splitting is from Born charges and ε∞ found by perturbation theory in our DFT code with PBEsol+U, on the crystal as relaxed in PBEsol+U, with a U of 3.5 eV on Fe, so the longitudinal modes and the highest frequency are less sure than the rest.", "The optical frequencies at Γ are without the shift of the longitudinal modes.", "The zone's boundary is listed only where a wave doubles the cell.", "The dispersion's lines are in the reciprocal axes of the conventional cell, and run from Γ up to the wave that doubles the primitive cell. A point with * is interpolated, which is least sure for the lowest branches, and can make a real mode imaginary. At ζ = 0 the longitudinal modes have their shift for that direction. The moments make some equivalent directions unlike. Each line is only one of those, and its indices don't say which.", "A negative frequency is an imaginary one.", "The remaining notes are on the crystal's structure and ground state.", "In our tests on five chlorides and bromides, the gap in r²SCAN with a U was up to 1.5 eV too narrow. We have tested no fluoride, whose gap may be several eV too narrow.", "r²SCAN+U can choose the wrong magnetic order, or give one to a crystal that really has none."], "caution": "Some of these results are doubtful; see the notes after them.", "values": {"has_imaginary_modes": true, "most_imaginary_frequency_cm-1": -38, "most_imaginary_at": "Γ", "highest_frequency_cm-1": 564, "optical_frequencies_at_gamma_cm-1": [-38, -38, -38, 105, 105, 105, 108, 108, 108, 146, 146, 146, 226, 226, 226, 253, 253, 253, 293, 293, 293, 402, 402, 494, 494, 494, 549], "highest_longitudinal_frequency_at_gamma_cm-1": 564, "frequencies_at_zone_boundary_cm-1": {"X": [-33, 82, 82, 87, 90, 90, 101, 101, 102, 102, 126, 144, 155, 161, 161, 215, 216, 216, 222, 222, 267, 307, 307, 331, 401, 462, 496, 496, 508, 542], "L": [56, 67, 67, 80, 80, 97, 97, 101, 108, 108, 116, 131, 140, 167, 167, 229, 230, 230, 248, 248, 266, 266, 288, 296, 423, 423, 479, 479, 551, 564]}, "dispersion_cm-1": {"(ζ, 0, 0)": {"ζ = 0": [-38, -38, -38, 0, 0, 0, 105, 105, 108, 108, 108, 146, 146, 146, 147, 226, 226, 253, 253, 253, 272, 293, 293, 296, 402, 402, 494, 494, 549, 564], "ζ = 1/2*": [-36, 52, 52, 61, 62, 98, 99, 100, 100, 106, 106, 150, 152, 152, 160, 222, 222, 237, 238, 238, 260, 300, 301, 301, 401, 430, 495, 495, 542, 549], "ζ = 1": [-33, 82, 82, 87, 90, 90, 101, 101, 102, 102, 126, 144, 155, 161, 161, 215, 216, 216, 222, 222, 267, 307, 307, 331, 401, 462, 496, 496, 508, 542]}, "(ζ, ζ, 0)": {"ζ = 0": [-38, -38, -38, 0, 0, 0, 105, 105, 108, 108, 108, 146, 146, 146, 147, 226, 226, 253, 253, 253, 272, 293, 293, 296, 402, 402, 494, 494, 549, 564], "ζ = 1/2*": [55, 63, 67, 74, 81, 95, 99, 101, 109, 109, 109, 140, 143, 154, 167, 219, 229, 239, 239, 245, 261, 266, 297, 313, 417, 423, 479, 498, 548, 550], "ζ = 1": [-33, 82, 82, 87, 90, 90, 101, 101, 102, 102, 126, 144, 155, 161, 161, 215, 216, 216, 222, 222, 267, 307, 307, 331, 401, 462, 496, 496, 508, 542]}, "(ζ, ζ, ζ)": {"ζ = 0": [-38, -38, -38, 0, 0, 0, 105, 105, 108, 108, 108, 146, 146, 146, 147, 226, 226, 253, 253, 253, 272, 293, 293, 296, 402, 402, 494, 494, 549, 564], "ζ = 1/4*": [24, 38, 38, 53, 53, 84, 104, 104, 104, 107, 107, 139, 139, 155, 155, 232, 232, 243, 245, 245, 281, 281, 281, 296, 412, 412, 487, 487, 551, 564], "ζ = 1/2": [56, 67, 67, 80, 80, 97, 97, 101, 108, 108, 116, 131, 140, 167, 167, 229, 230, 230, 248, 248, 266, 266, 288, 296, 423, 423, 479, 479, 551, 564]}}, "density_of_states": {"bin_width_cm-1": 40, "percent_of_modes": [2, 9, 24, 10, 4, 13, 8, 8, 1, 0, 6, 1, 7, 6, 0], "percent_imaginary": 0.9}, "mean_frequency_cm-1": null, "zero_point_energy_meV_per_atom": null, "vibrational_entropy_J_per_K_mol_atoms": null, "isochoric_heat_capacity_J_per_K_mol_atoms": null}, "structure": {"cell": {"a": 8.293}, "sites": [["K", "8c", 0.25, 0.25, 0.25], ["Na", "4a", 0, 0, 0], ["Fe", "4b", 0.5, 0.5, 0.5], ["F", "24e", 0.2666, 0, 0]], "relaxed_in": "r²SCAN+U (U = 2.5 eV on Fe)", "starting_structure": "a calculated one from the Materials Project"}, "ground_state": {"method": "r²SCAN+U", "program": "our DFT code", "energy_above_hull_meV_per_atom": 0, "magnetic_order": "antiferromagnetic"}, "notes_on_the_results": {"notes": ["There are imaginary modes at 3 of the 4 wavevectors that were calculated. The lowest calculated mode is 38i cm⁻¹ at Γ. It has 100% of its kinetic energy on F. F moves furthest. So the crystal would distort at 0 K, unless zero-point motion prevents it. Heat can make such a structure stable, which harmonic phonons can't show.", "The sums over the modes don't count as values, since they need every mode to be real. With every imaginary mode, which is 0.9% of all, taken as a real one of the same size, the sums over the zone give a mean frequency of 226 cm⁻¹, a zero-point energy of 42.0 meV per atom, and at 298 K an entropy of 30.5 and a heat capacity of 22.0 J/(K·mol of atoms). The lowest gap in the spectrum runs from 167 to 214 cm⁻¹.", "The forces are those of its calculated antiferromagnetic order at 0 K."]}, "run_times": {"this_property": ["Our DFT code, r²SCAN+U single point (20 atoms, 32 k-points, spin-polarised): 20 s on 4 vCPUs (AMD EPYC).", "Our DFT code, r²SCAN+U single point, 29 runs (spin-polarised): from 9 s (20 atoms, 32 k-points) to 19 s (40 atoms, 16 k-points) on 16 vCPUs (AMD EPYC), summing to 6.7 min.", "Our DFT code, PBEsol+U single point, 2 runs (20 atoms, spin-polarised): 11 s (36 k-points) and 17 s (150 k-points) on 4 vCPUs (AMD EPYC).", "Our DFT code, PBEsol+U relaxation (20 atoms, 36 k-points, spin-polarised, 5 steps): 16 s on 4 vCPUs (AMD EPYC).", "Our DFT code, PBEsol+U single point with band energies, 2 runs (20 atoms, 150 k-points, spin-polarised): 12 s (bands at 21 k-points) and 18 s (bands at 65 k-points) on 16 vCPUs (AMD EPYC).", "Our DFT code, PBEsol+U DFPT permittivity and Born charges with their ground state (20 atoms, 36 k-points, further k-points of its own for the field's response, spin-polarised): 19 s on 16 vCPUs (AMD EPYC).", "phonopy, phonon spectrum and thermal properties from given force constants (10 atoms): 3 s on 4 vCPUs (AMD EPYC).", "phonopy, phonon density of states from given force constants (10 atoms): 2 s on 4 vCPUs (AMD EPYC).", "phonopy, phonon dispersion from given force constants (10 atoms): 2 s on 4 vCPUs (AMD EPYC).", "Together these used 2.1 vCPU-hours."]}}